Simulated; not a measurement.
{"formula": "Rb4U3PuSe8", "space_group": "R-3m", "property": "electric field gradients and quadrupole couplings", "method": {"name": "r²SCAN+rVV10", "program": "dft", "known_error": "In our tests on 74 crystals, none a known magnet or with a U, 83 quadrupole couplings lay typically 10% from the measured ones, but small ones can be far off, and in four salts with nearly degenerate d orbitals Fe's Mössbauer splittings were mostly 1.6 to 3 times too large."}, "notes": ["The gradients are for atoms at rest. Vzz is the tensor's principal value of largest size. A coupling is the size of eQVzz/h, for the isotope's tabulated quadrupole moment Q (Stone, IAEA, INDC(NDS)-0833, 2021). A site's number counts its element's sites in the structure's order.", "Spin–orbit coupling is left out, which can move the gradients at and beside U and Pu. In our tests it moved some heavy elements' by next to nothing, and Bi's in Bi₂Se₃ by over half.", "The remaining notes are on the crystal's structure and ground state.", "A partly filled 5f shell has several states in r²SCAN, and a calculation can end in one that is up to 0.1 eV per atom above the lowest, with another gap and another ranking of the magnetic orders.", "The ground state's moments on uranium and plutonium are the spins alone, without the orbital moments that spin–orbit coupling brings. The real moments on uranium and plutonium, and their order, may be quite different, or they may vanish.", "r²SCAN puts the filled 5f levels of uranium and plutonium too high and the empty ones too low, which can close a gap, and then makes its magnetic order unreliable.", "r²SCAN+rVV10 can give a metal moments that are too large, or that the real one lacks, and can choose the wrong order."], "caution": "The crystal's structure or ground state is in some doubt; see the notes after the results.", "structure": {"cell": {"a": 8.634, "c": 23.721}, "sites": [["Rb", "3a", 0, 0, 0], ["Rb", "9e", 0.5, 0, 0], ["U", "9d", 0.5, 0, 0.5], ["Pu", "3b", 0, 0, 0.5], ["Se", "6c", 0, 0, 0.2342], ["Se", "18h", 0.1659, 0.8341, 0.0994]], "relaxed_in": "r²SCAN+rVV10", "starting_structure": "a calculated one from the Alexandria database"}, "values": {"sites": {"Rb1": {"Vzz_1e21_V_per_m2": -4.71, "asymmetry": 0.09, "Vzz_axis": "along c", "isotope": "87Rb", "quadrupole_coupling_size_MHz": 15.2, "highest_NQR_line_MHz": 7.61}, "Rb2": {"Vzz_1e21_V_per_m2": -4.57, "asymmetry": 0.06, "Vzz_axis": "along c", "isotope": "87Rb", "quadrupole_coupling_size_MHz": 14.8, "highest_NQR_line_MHz": 7.38}, "U": {"Vzz_1e21_V_per_m2": null}, "Pu": {"Vzz_1e21_V_per_m2": null}, "Se1": {"Vzz_1e21_V_per_m2": null}, "Se2": {"Vzz_1e21_V_per_m2": null}}}, "ground_state": {"method": "r²SCAN+rVV10", "program": "dft", "energy_above_hull_meV_per_atom": 0, "magnetic_order": "ferromagnetic", "kind_of_order_is_decided_in_this_method": false}, "notes_on_the_results": {"notes": ["In 10²¹ V/m², Vzz comes out as +8.97 (asymmetry 0.13) at U and +4.98 (asymmetry 0.08) at Pu. That isn't given as a value, since the f shell may be partly filled, and this calculation can't be relied on for which of its orbitals are filled.", "In 10²¹ V/m², Vzz comes out as +0.27 (asymmetry 0.36) at Se1 and −0.81 (asymmetry 0.31) at Se2. That isn't given as a value, since it changes much with the k-points.", "The gradients are those of the magnetic state, whose order, uneven filling of the orbitals or slight distortion can give a site a gradient or an asymmetry that the structure's symmetry forbids. Where it makes a site's atoms differ, the largest is given. Vzz runs from −0.81 to +0.66 at Se2. An NQR line leaves out the hyperfine field of that order, which would split it.", "The remaining notes are on the crystal's structure and ground state.", "The ground state's bands, in r²SCAN+rVV10, touch or overlap only slightly, and that functional can close a real gap.", "Spin–orbit coupling takes the ground state's density of states at the Fermi level from 0.19 to 0.36 per eV per atom."]}, "run_times": {"this_property": ["r²SCAN+rVV10 single point with electric field gradients, with its SCF unconverged, 4 runs (16 atoms, spin-polarised): from 11 min (180 k-points) to 37 min (384 k-points) on 16 vCPUs (Intel Xeon), summing to 82 min.", "r²SCAN+rVV10 single point with electric field gradients, 2 runs (16 atoms, spin-polarised): 36 min (180 k-points) and 65 min (384 k-points) on 32 vCPUs (Intel Xeon).", "Together these used 76 vCPU-hours."]}}